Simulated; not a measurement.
{"formula": "ScPt2Ga", "space_group": "Cmcm", "property": "orbital make-up of the electronic states", "method": {"name": "r²SCAN, with Löwdin's projections of the states", "program": "our DFT code", "known_error": "In our tests on 61 crystals, our DFT code and VASP agreed within 0.05 eV on a centre and 1 point on a share nine times in ten, but another choice of orbitals often changes a share by 10 to 60% of itself, and typically moves a centre by 0.1 eV, or by 0.3 for an early metal's d and 0.7 for a metal's p."}, "notes": ["Our DFT code projects the states on free atoms' orbitals, made orthogonal by Löwdin's method, and our own script averages over energy, so counts and shares are approximate.", "A shell's centre is the mean energy of the middle 80% of its filled states, over all its element's atoms, and its marks are the means around their 10% and 90% points. Its count includes its share of the bonds, so a formally empty shell has one too.", "Energies are from the Fermi level, and states are counted down to −12 eV, or −17 for Sc 3d, Ga 4s and Ga 4p. A shell may have gaps between its marks, so its centre is a mean and needn't be a level. Weight in a distant band can pull a mark far out, and the centre too.", "Densities of states are of both spins, and are converged to about 5%, except beside narrow peaks and in dips. Those at the Fermi level are averaged over about 0.1 eV, so beside a steep edge they take in its tail.", "The rest of the states lies in shells that aren't named, such as most elements' outer s, or in no orbital, as between the atoms. Most metals' empty p shells aren't projected on, so their neighbours' counts and shares take in part of that weight.", "The d shell of Sc is wide enough to take in part of the neighbours' states, so its weight in the filled states and at the Fermi level can be too high.", "These states are calculated without spin–orbit coupling, which would split Pt 5d."], "structure": {"cell": {"a": 3.461, "b": 10.629, "c": 7.199}, "sites": [["Sc", "4c", 0, 0.0338, 0.25], ["Pt", "8f", 0, 0.3726, 0.0476], ["Ga", "4c", 0, 0.7564, 0.25]], "relaxed_in": "r²SCAN", "starting_structure": "a calculated one from the Alexandria database"}, "values": {"filled_shells": {"Sc 3d": {"electrons_per_atom": 1.8, "centre_eV": -2.63, "lower_mark_eV": -5.6, "upper_mark_eV": -0.4}, "Pt 5d": {"electrons_per_atom": 9.0, "centre_eV": -3.43, "lower_mark_eV": -5.2, "upper_mark_eV": -1.6}, "Ga 4s": {"electrons_per_atom": 1.3, "centre_eV": -7.03, "lower_mark_eV": -9.4, "upper_mark_eV": -1.3}, "Ga 4p": {"electrons_per_atom": 2.3, "centre_eV": -3.84, "lower_mark_eV": -6.8, "upper_mark_eV": -0.6}}, "states_at_the_fermi_level_per_eV_per_atom": 0.47, "mean_states_per_eV_per_atom_in_ranges_from_the_fermi_level": {"−1.5 to 0 eV": 0.53, "−0.3 to 0 eV": 0.4, "0 to 0.3 eV": 0.39, "0 to 1.5 eV": 0.33}, "shares_at_the_fermi_level_percent": {"Sc 3d": 37, "Ga 4p": 26, "Pt 5d": 19, "Ga 4s": 4, "the rest": 15}, "states_at_the_fermi_level_per_eV_per_atom_of_its_element": {"Sc 3d": 0.69, "Pt 5d": 0.18, "Ga 4s": 0.066, "Ga 4p": 0.48}}, "ground_state": {"method": "r²SCAN", "program": "our DFT code", "energy_above_hull_meV_per_atom": 13, "magnetic_order": "none"}, "notes_on_the_results": {"notes": ["Within 1.5 eV of the Fermi level the density of states, per eV and atom and averaged over about 0.1 eV, is highest (0.77) at −1.40 eV. Within 1.5 eV of the Fermi level it is lowest (0.21) at +0.45 eV.", "The remaining notes are on the crystal's structure and ground state.", "Another structure of this formula, one from OQMD in space group P6_3/mmc, lies 6 meV per atom below the crystal."]}, "run_times": {"this_property": ["Our DFT code, r²SCAN single point with density of states (8 atoms, 605 k-points, 3,600-point k-mesh for the density of states): 32 s on 16 vCPUs (AMD EPYC)."]}}